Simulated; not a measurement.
{"formula": "Mg5Pt2AgIn2", "space_group": "P4/mbm", "property": "relaxed structure and formation energy", "method": {"name": "r²SCAN", "program": "our DFT code", "known_error": "On alloys and other crystals with few anions or none in our tests, it missed measured formation enthalpies by 0.05 eV per atom and volumes by 1.5% on average. Its competing phases and elements may have used any of our builds. Put on one zero, their energies agreed within 0.13 meV per atom in nine of ten, but about one magnetic run in fifty ended in another state."}, "notes": ["A learned potential took the relaxation's first steps, and DFT finished it. No distortion of lower symmetry was looked for, except any that an order of spins or orbitals brings, so the crystal may be unstable against one.", "The values with spin–orbit coupling rest on a further run, with no atom moved. All the others leave it out. In our tests on six compounds, our DFT code and VASP differed by 0.01 eV per atom on average in the coupling's effect on the formation energy.", "The hull is built from a list of measured and predicted phases of these elements, in the same method. Most of those were relaxed by a learned potential and then loosely by DFT, which in a few left the potential's cell as it was.", "In our tests the cohesive energies of 22 transition metals missed by 0.4 eV per atom on average, and a compound carries its elements' errors in proportion.", "The states at the Fermi level are averaged over about 0.1 eV.", "A label such as Mg1 counts that element's sites, in the structure's order.", "The formation energy is relative to hcp Mg, fcc Pt, fcc Ag and tetragonal In.", "Our list of phases has no other structure of this formula, so none was compared."], "structure": {"cell": {"a": 9.868, "c": 4.026}, "sites": [["Mg", "2c", 0, 0.5, 0.5], ["Mg", "8j", 0.0782, 0.2028, 0.5], ["Pt", "4g", 0.3707, 0.8707, 0], ["Ag", "2a", 0, 0, 0], ["In", "4g", 0.1671, 0.6671, 0]], "relaxed_in": "r²SCAN", "before_relaxation": {"source": "a calculated one from the Alexandria database", "space_group": "P4/mbm", "cell": {"a": 10.254, "c": 3.847}, "sites": [["Mg", "2c", 0, 0.5, 0.5], ["Mg", "8j", 0.0728, 0.2016, 0.5], ["Pt", "4g", 0.3698, 0.8698, 0], ["Ag", "2a", 0, 0, 0], ["In", "4g", 0.1681, 0.6681, 0]]}}, "values": {"formation_energy_eV_per_atom": -0.414, "energy_above_hull_meV_per_atom": 133, "cohesive_energy_eV_per_atom": 3.17, "band_gap_eV": 0.0, "states_at_fermi_level_per_eV_per_atom": 0.35, "unenhanced_sommerfeld_coefficient_mJ_per_K2_per_mol_of_atoms": 0.83, "density_g_per_cm3": 7.19, "volume_Å3_per_atom": 19.6, "magnetic_order": "none", "formation_energy_with_spin_orbit_eV_per_atom": -0.397, "band_gap_with_spin_orbit_eV": 0.0, "states_at_fermi_level_with_spin_orbit_per_eV_per_atom": 0.34, "dimensions_of_bonding": 3, "is_polar": false, "nearest_neighbours_Å": {"Mg–Pt": 2.66, "Pt–In": 2.84, "Mg–Ag": 2.94}, "neighbours": {"Mg1": "4 Pt at 2.70 Å, 4 Mg at 3.03 Å and 4 In at 3.08 Å", "Mg2": "2 Pt at 2.66 Å (99° apart), 2 Ag at 2.94 Å, 4 Mg (3 at 3.03 and 1 at 3.06 Å) and 4 In (2 at 3.24 and 2 at 3.40 Å)", "Pt": "6 Mg (4 at 2.66 and 2 at 2.70 Å) and 3 In (1 at 2.84 and 2 at 2.95 Å)", "Ag": "8 Mg at 2.94 Å and 4 In at 3.68 Å", "In": "3 Pt (1 at 2.84 and 2 at 2.95 Å), 10 Mg (2 at 3.08, 4 at 3.24 and 4 at 3.40 Å) and 2 Ag at 3.68 Å"}, "shortest_distances_of_other_pairs_Å": {"Pt–Pt": 3.61, "Pt–Ag": 3.87}, "lowest_mixture_of_other_formulas": [{"formula": "Mg2PtIn", "space_group": "P3m1", "share_of_atoms": 0.8, "formation_energy_eV_per_atom": -0.631, "structure_is_from": "our own calculations"}, {"formula": "MgAg", "space_group": "Pm-3m", "share_of_atoms": 0.2, "formation_energy_eV_per_atom": -0.211, "structure_is_from": "the Materials Project"}], "energy_above_that_mixture_meV_per_atom": 133}, "notes_on_the_results": {"notes": ["No lower state came from starting with parallel or opposed spins."]}, "run_times": {"relaxation_and_ground_state": ["The learned potential PET-MAD, first guess at the structure, which DFT may not use (20 atoms): 11 s on 4 vCPUs (AMD EPYC).", "Our DFT code, r²SCAN single point, 6 runs (20 atoms): from 24 s (108 k-points, light settings) to 53 s (80 k-points, spin-polarised, light settings) on 4 vCPUs (Intel Xeon), summing to 3.4 min.", "Our DFT code, r²SCAN single point, 6 runs: from 18 s (20 atoms, 80 k-points, spin-polarised, light settings) to 76 s (40 atoms, 54 k-points, spin-polarised, light settings) on 16 vCPUs (Intel Xeon), summing to 3.9 min.", "Our DFT code, r²SCAN relaxation, 2 runs (20 atoms): 24 s (108 k-points, 10 steps) and 30 s (216 k-points, 6 steps) on 16 vCPUs (Intel Xeon).", "Our DFT code, r²SCAN single point with band energies (20 atoms, 108 k-points, bands at 69 k-points): 27 s on 16 vCPUs (Intel Xeon).", "Our DFT code, r²SCAN single point with density of states (20 atoms, 63 k-points, 504-point k-mesh for the density of states): 17 s on 16 vCPUs (Intel Xeon).", "Our DFT code, r²SCAN+SOC single point with density of states (20 atoms, 63 k-points, 504-point k-mesh for the density of states): 68 s on 16 vCPUs (Intel Xeon).", "Together these used 2.0 vCPU-hours."]}}